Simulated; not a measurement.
{"title": "First ligand exchange, on hydroxylated α-Al₂O₃(0001), with 5.1 terminal OH and 5.1 bridging OH per nm²: SiMe₃(NMe₂) binds at O–H and loses NMe₂ as HNMe₂", "sort": "first ligand exchange", "process": "Steps of this sort occur in an inhibitor's adsorption for area-selective deposition. These molecules and this surface are one of many combinations that were calculated for comparison, and need not be a working process.", "equation": "O–H* + SiMe₃(NMe₂) → O–SiMe₃* + HNMe₂", "notation": "A star marks what is bound to the surface. Me is methyl and NMe₂ is dimethylamido.", "surface": "hydroxylated α-Al₂O₃(0001), with 5.1 terminal OH and 5.1 bridging OH per nm²", "molecules": ["SiMe₃(NMe₂), (dimethylamino)trimethylsilane (DMATMS)", "HNMe₂, dimethylamine"], "series": [{"series": "on several surfaces: SiMe₃(NMe₂) binds at X–H and loses NMe₂ as HNMe₂", "what_changes": "the surface", "here": "hydroxylated α-Al₂O₃(0001), with 5.1 terminal OH and 5.1 bridging OH per nm²"}, {"series": "on hydroxylated α-Al₂O₃(0001), with 5.1 terminal OH and 5.1 bridging OH per nm²: a precursor of Si binds at O–H and loses NMe₂ as HNMe₂", "what_changes": "the rest of the precursor", "here": "SiMe₃(NMe₂)"}], "method": {"slab": "The slab was cut from the bulk crystal, with 4 Al–O₃–Al layers, of which the lowest is held. Water was split on it, at places that were sought with the learned potential PET-MAD and ranked in r²SCAN+rVV10. Its back has the same ending, which is held too. The cell has r²SCAN+rVV10's own lattice constants. For this record DFT relaxed all but the 56 held atoms of the slab's 182 (Al₅₆H₂₈O₉₈), in a periodic cell of 12.58 by 12.58 Å at 120° (1.37 nm²) that is 30 Å high.", "dft": "Plane-wave PAW DFT in our DFT code, with a cutoff of 540 eV (around which the plane waves fade out), the Γ point alone, Gaussian smearing of 0.01 eV and a dipole correction. Each gas is one molecule in a box, at the same cutoff. Structures were converged on r²SCAN+rVV10's own forces, to 0.03 eV/Å unless a doubt says otherwise, by our optimiser, in which a learned potential only chooses the next point. Each energy is then a single point with a search for lower electronic states, magnetic ones included. The values in HSE06-D3(BJ), rev-vdW-DF2, RPBE and ωB97M-V are such single points on r²SCAN+rVV10's structures, and not those methods' own minima or saddles. RPBE has no dispersion term, so can put a state that dispersion binds, as it does a large adsorbed molecule, far too high.", "search": "Paths were searched with the potential PET-MAD (PET-MAD-S 1.6, learned from r²SCAN without spin), with D3(BJ) added. From 8 choices of reacting atoms it relaxed 224 poses with the bonds half made, tried to climb from 33 of them to saddles, and drove the bonds from 20 other starts, and found 27 paths, repeats included. The choices were of these sorts: at an OH bonded to one Al, with that group's own hydrogen; at an OH bonded to three Al, with that group's own hydrogen; at an OH bonded to three Al, with the proton of a neighbour, an OH bonded to one Al; at an OH bonded to one Al, with the proton of a neighbour, an OH bonded to three Al; at an O atom bonded to three Al, with the proton of a neighbour, an OH bonded to three Al. A second learned potential made 184 further searches for saddles and relaxed 200 poses of the adsorbed gas. 6 of the lowest paths were then tried in DFT. The record gives one that runs downhill from the gas if there is one, and otherwise the lowest, preferring those without side reactions. Each saddle has a negative curvature in DFT, and was followed down on both sides. A lower path, or another reaction altogether, may exist. Any barrier between the gas and the path's start wasn't searched for in DFT.", "zero_point_terms": "They are harmonic, from the vibrations of 10 atoms at and around the reacting bonds, with all the others held. Each is for r²SCAN+rVV10's own states, and needn't suit a method whose value is between others. None is given for a value whose free molecule isn't wholly among those atoms.", "warnings": "The optimiser's points go through the program's interface for dynamics, which can warn of a trajectory's energy whenever the search jumps to an unrelated structure. A real change of electronic state at a given structure shows against its single point, and is then listed as a doubt."}, "known_errors": ["This sort of step missed our check against measurements. Against 4 measured apparent activation energies, of silanes with silica's OH and of water with Al–CH₃, with zero-point terms added, r²SCAN+rVV10 was off by 0.27 eV on average (31% of their mean size), and too low in 2. On the same structures the error was 0.26 eV (30%) in HSE06-D3(BJ), 0.28 eV (33%) in rev-vdW-DF2, 0.48 eV (56%) in RPBE. Of 5 differences over 0.3 eV between those cases, r²SCAN+rVV10 had the right sign in 3, and was off by 0.45 eV (55%) on average. One reference was measured in supercritical CO₂, and one is our slope through two measured rates. No barrier of a metal precursor, or on a nitride, was checked. As a rough test of energies, one molecule's ligand exchanges in r²SCAN+rVV10 released this share of a whole cycle's measured heat, which includes the film's condensation: 72% for Al₂O₃.", "In 97 random steps of this kind, searched with one potential, a second search with twice the tries found a path more than 0.1 eV lower, or one with no barrier, in 16, where barriers averaged 0.9 eV. Three slower ones hadn't ended, and neither search can find a mechanism that wasn't among its routes.", "On our structures, mostly of non-metals, VASP's single points repeated 133 of r²SCAN+rVV10's barriers to 0.008 eV on average (1% of their mean size), and 159 reaction energies to 0.012 eV (1%). A finer k-mesh moved such values by under 0.01 eV on average (under 1%), and by 0.17 eV at most.", "Energies are electronic ones, extrapolated to no smearing, with no zero-point, thermal or entropy terms and no spin–orbit coupling. They hold for this slab and coverage, and the slab's size wasn't varied for this case."], "reacting_bonds": {"site_and_mechanism": "at an OH bonded to one Al, with that group's own hydrogen", "bonds_to_form": ["H177–N197", "Si183–O170"], "bonds_to_break": ["O170–H177"], "bonds_free_to_break_or_stay": ["Si183–N197"]}, "outcome": "One saddle was found on the path.", "values": [{"quantity": "barrier", "definition": "The energy of the saddle less that of the path's start.", "eV": {"r²SCAN+rVV10": 0.76, "HSE06-D3(BJ)": 0.79, "rev-vdW-DF2": 0.74, "RPBE": 1.13, "ωB97M-V": 0.79}, "agreement": "The slab's 4 methods with dispersion span 0.05 eV, or 7% of r²SCAN+rVV10's value.", "zero_point_term_to_add_eV": {"r²SCAN+rVV10": -0.04}}, {"quantity": "saddle's energy from the gas", "definition": "The energy of the saddle less that of the reactants apart. It's negative where the saddle lies below the gas's level.", "eV": {"r²SCAN+rVV10": 0.06, "HSE06-D3(BJ)": 0.05, "rev-vdW-DF2": 0.09, "RPBE": 1.11, "ωB97M-V": 0.12}, "agreement": "The slab's 4 methods with dispersion agree on the sign, and span 0.07 eV. RPBE, without dispersion, has the same sign as r²SCAN+rVV10."}, {"quantity": "reverse barrier", "definition": "The energy of the saddle less that of the path's end.", "eV": {"r²SCAN+rVV10": 1.39, "HSE06-D3(BJ)": 1.47, "rev-vdW-DF2": 1.27, "RPBE": 1.61, "ωB97M-V": 1.43}, "agreement": "The slab's 4 methods with dispersion span 0.20 eV, or 14% of r²SCAN+rVV10's value.", "zero_point_term_to_add_eV": {"r²SCAN+rVV10": -0.1}}, {"quantity": "adsorption energy", "definition": "The energy of the path's start less that of the reactants apart. It's negative where the gas binds, before it reacts. Only places near the reacting sites were searched.", "eV": {"r²SCAN+rVV10": -0.7, "HSE06-D3(BJ)": -0.75, "rev-vdW-DF2": -0.65, "RPBE": -0.03, "ωB97M-V": -0.67}, "agreement": "The slab's 4 methods with dispersion agree on the sign, and span 0.10 eV, or 14% of r²SCAN+rVV10's value."}, {"quantity": "reaction energy", "definition": "The energy of the products apart less that of the reactants apart. It's negative where the step releases energy. The surface after was relaxed from this path's end, and may not be in its lowest form.", "eV": {"r²SCAN+rVV10": -0.99, "HSE06-D3(BJ)": -1.06, "rev-vdW-DF2": -0.87, "RPBE": -0.55, "ωB97M-V": -0.99}, "agreement": "The slab's 4 methods with dispersion agree on the sign, and span 0.19 eV, or 19% of r²SCAN+rVV10's value. RPBE, without dispersion, has the same sign as r²SCAN+rVV10."}, {"quantity": "reaction energy before anything leaves", "definition": "The energy of the path's end less that of the reactants apart.", "eV": {"r²SCAN+rVV10": -1.33, "HSE06-D3(BJ)": -1.42, "rev-vdW-DF2": -1.17, "RPBE": -0.51, "ωB97M-V": -1.31}, "agreement": "The slab's 4 methods with dispersion agree on the sign, and span 0.25 eV, or 19% of r²SCAN+rVV10's value. RPBE, without dispersion, has the same sign as r²SCAN+rVV10."}, {"quantity": "desorption energy of what leaves", "definition": "The energy of the products apart less that of the path's end. It includes the surface's relaxation afterwards, and no barrier to it was searched for.", "eV": {"r²SCAN+rVV10": 0.34, "HSE06-D3(BJ)": 0.36, "rev-vdW-DF2": 0.3, "RPBE": -0.05, "ωB97M-V": 0.32}, "agreement": "The slab's 4 methods with dispersion agree on the sign, and span 0.06 eV, or 18% of r²SCAN+rVV10's value. RPBE, without dispersion, has the opposite sign to r²SCAN+rVV10."}], "notes": ["A separate search over sites and conformers found no product of this equation alone that lies more than 0.05 eV below this path's.", "No rate is given, since the barrier or the vibrations that were calculated don't support one."], "states": {"about": "All of these are r²SCAN+rVV10's, unless a key names another method. An atom's number is its place in the cell, and a bonded neighbour is any atom within about 1.3 times the sum of the covalent radii, which at a saddle can be a mere contact. Energies count from the surface before the step, with any arriving gas far away. An imaginary wavenumber is from DFT's curvature along a direction that the optimiser's model gave, so its size is a lower limit. Stiff vibrations are the harmonic ones above 1300 cm⁻¹, of the atoms around the reacting bonds alone. A slab's gap and edges are those of the whole thin slab at its k-points, surface states and underside included, so they aren't the material's own. Where a molecule has no bound empty level, its LUMO is a state of its box. The dipole is the whole cell's, and is positive where its positive end is on top.", "in_order": [{"state": "the surface before the step", "is": "a minimum", "lengths_Å": {"O170–H177": 0.96}, "stiff_vibrations_per_cm": [3911], "bonded_neighbours_Å": {"O170": "H177 0.96, Al155 1.70", "H177": "O170 0.96"}, "bader_charges_e": {"O170": -1.44, "H177": 0.59}, "gap_eV": {"r²SCAN+rVV10": 5.73, "HSE06-D3(BJ)": 6.75}, "band_edges_from_the_vacuum_eV": {"r²SCAN+rVV10": {"highest_filled": -7.48, "lowest_empty": -1.75}, "HSE06-D3(BJ)": {"highest_filled": -8.34, "lowest_empty": -1.59}}, "dipole_e_Å": -0.01}, {"state": "the arriving gas", "is": "a molecule of SiC₅H₁₅N", "lengths_Å": {"Si183–N197": 1.73}, "bonded_neighbours_Å": {"Si183": "N197 1.73, C188 1.87, C184 1.87, C192 1.88", "N197": "C198 1.45, C196 1.45, Si183 1.73"}, "bader_charges_e": {"Si183": 3.02, "N197": -1.51}, "homo_lumo_gap_eV": {"r²SCAN+rVV10": 4.76, "HSE06-D3(BJ)": 5.13}}, {"state": "the path's start", "is": "a minimum", "energy_eV": -0.7, "lengths_Å": {"H177–N197": 1.76, "Si183–O170": 3.35, "O170–H177": 0.99, "Si183–N197": 1.76}, "stiff_vibrations_per_cm": [3184], "bonded_neighbours_Å": {"O170": "H177 0.99, Al155 1.68", "H177": "O170 0.99", "Si183": "N197 1.76, C184 1.87, C188 1.87, C192 1.87", "N197": "C196 1.46, C198 1.46, Si183 1.76"}, "bader_charges_e": {"O170": -1.52, "H177": 0.62, "Si183": 3.0, "N197": -1.49, "sum over the atoms from the gas": 0.05}, "gap_eV": {"r²SCAN+rVV10": 3.88, "HSE06-D3(BJ)": 4.74}, "dipole_e_Å": 0.21}, {"state": "the saddle", "is": "a saddle", "energy_eV": 0.06, "lengths_Å": {"H177–N197": 1.12, "Si183–O170": 2.33, "O170–H177": 1.42, "Si183–N197": 1.87}, "angles_deg": {"O170–H177–N197": 140, "Si183–N197–H177": 88, "H177–O170–Si183": 64, "N197–Si183–O170": 68}, "imaginary_wavenumber_per_cm": 205, "stiff_vibrations_per_cm": [1524, 2151], "bonded_neighbours_Å": {"O170": "Al155 1.67", "H177": "N197 1.12", "Si183": "C188 1.87, C184 1.87, C192 1.89, N197 1.87", "N197": "H177 1.12, C196 1.47, C198 1.47, Si183 1.87"}, "bader_charges_e": {"O170": -1.56, "H177": 0.54, "Si183": 2.98, "N197": -1.4}, "gap_eV": {"r²SCAN+rVV10": 4.38, "HSE06-D3(BJ)": 5.27}, "dipole_e_Å": 0.37}, {"state": "the path's end", "is": "a minimum", "energy_eV": -1.33, "lengths_Å": {"H177–N197": 1.02, "Si183–O170": 1.63, "O170–H177": 4.26, "Si183–N197": 5.06}, "stiff_vibrations_per_cm": [1514, 3482], "bonded_neighbours_Å": {"O170": "Si183 1.63, Al155 1.69", "H177": "N197 1.02", "Si183": "O170 1.63, C192 1.86, C188 1.87, C184 1.88", "N197": "H177 1.02, C198 1.45, C196 1.45"}, "bader_charges_e": {"O170": -1.7, "H177": 0.38, "Si183": 3.06, "N197": -1.04}, "gap_eV": {"r²SCAN+rVV10": 3.39, "HSE06-D3(BJ)": 4.31}, "dipole_e_Å": -0.06}, {"state": "the surface after the step", "is": "a minimum", "lengths_Å": {"Si183–O170": 1.63}, "bonded_neighbours_Å": {"O170": "Si183 1.63, Al155 1.69", "Si183": "O170 1.63, C192 1.86, C188 1.87, C184 1.87"}, "bader_charges_e": {"O170": -1.7, "Si183": 3.07}, "gap_eV": {"r²SCAN+rVV10": 5.29, "HSE06-D3(BJ)": 6.14}, "band_edges_from_the_vacuum_eV": {"r²SCAN+rVV10": {"highest_filled": -6.91, "lowest_empty": -1.62}, "HSE06-D3(BJ)": {"highest_filled": -7.59, "lowest_empty": -1.45}}, "dipole_e_Å": 0.08}, {"state": "the leaving gas", "is": "a molecule of C₂H₇N", "lengths_Å": {"H177–N197": 1.01}, "stiff_vibrations_per_cm": [1476, 3514], "bonded_neighbours_Å": {"H177": "N197 1.01", "N197": "H177 1.01, C198 1.45, C196 1.45"}, "bader_charges_e": {"H177": 0.34, "N197": -1.03}, "homo_lumo_gap_eV": {"r²SCAN+rVV10": 5.15, "HSE06-D3(BJ)": 5.6}}]}, "structures": {"about": "Positions in Å of the reacting groups and the atoms that hold them, with the vacuum along +z. The slab is periodic in its plane, so two bonded atoms may be printed a cell apart. The minima and saddles are r²SCAN+rVV10's.", "the path's start": "Al155 9.13 4.19 16.12; O170 9.04 4.41 17.79; H177 9.21 3.81 18.55; Si183 8.93 4.28 21.13; C184 10.25 5.57 20.88; H185 11.22 5.26 21.28; H186 10.36 5.81 19.82; H187 9.97 6.49 21.40; C188 7.27 4.95 20.59; H189 7.04 5.87 21.13; H190 6.45 4.25 20.77; H191 7.30 5.18 19.52; C192 8.86 3.75 22.92; H193 8.09 2.99 23.09; H194 8.63 4.60 23.57; H195 9.82 3.33 23.25; C196 10.67 2.38 20.12; N197 9.31 2.93 20.07; C198 8.32 1.86 19.96; H199 11.40 3.18 20.07; H200 10.83 1.73 19.26; H201 10.85 1.79 21.03; H202 7.32 2.28 19.81; H203 8.29 1.22 20.86; H204 8.56 1.22 19.11", "the saddle": "Al155 9.12 4.16 16.14; O170 8.88 3.98 17.78; H177 9.26 2.89 18.60; Si183 9.02 4.43 20.07; C184 10.32 5.64 19.48; H185 11.16 5.11 19.02; H186 9.90 6.28 18.70; H187 10.71 6.26 20.29; C188 7.22 4.87 19.81; H189 6.72 5.15 20.74; H190 6.68 4.03 19.35; H191 7.17 5.70 19.10; C192 9.24 4.39 21.95; H193 8.57 3.68 22.45; H194 9.00 5.38 22.35; H195 10.26 4.17 22.25; C196 10.79 2.21 19.97; N197 9.41 2.64 19.68; C198 8.42 1.65 20.14; H199 11.50 2.90 19.51; H200 10.94 1.22 19.53; H201 10.96 2.16 21.05; H202 7.43 1.95 19.81; H203 8.44 1.56 21.22; H204 8.66 0.68 19.69", "the path's end": "Al155 9.11 4.15 16.11; O170 8.87 4.03 17.77; H177 8.82 0.18 19.59; Si183 9.13 4.70 19.24; C184 10.34 6.11 18.99; H185 11.31 5.71 18.67; H186 9.99 6.80 18.21; H187 10.53 6.71 19.88; C188 7.50 5.34 19.90; H189 7.60 5.80 20.88; H190 6.79 4.52 19.98; H191 7.08 6.09 19.22; C192 9.88 3.44 20.38; H193 9.22 2.58 20.54; H194 10.09 3.86 21.37; H195 10.81 3.06 19.97; C196 9.06 -1.47 20.72; N197 8.47 -0.17 20.48; C198 7.02 -0.22 20.45; H199 10.15 -1.39 20.72; H200 8.77 -2.23 19.97; H201 8.76 -1.84 21.70; H202 6.62 0.78 20.28; H203 6.64 -0.57 21.41; H204 6.62 -0.91 19.68"}, "run_times": ["search for the step's paths with the learned potential PET-MAD and D3(BJ) (204 atoms): 15,324 s on 16 vCPUs (AMD EPYC).", "first guesses at the step's saddles with the learned potential PET-MAD and D3(BJ) (204 atoms): 1,028 s on 16 vCPUs (AMD EPYC).", "searches for saddles and their ends with a learned potential, and not DFT, 3 runs (204 atoms): 73 to 545 s each on one shared H100.", "turning groups about their bonds, with no energies: 8 s on 4 vCPUs (AMD EPYC).", "relaxations with a learned potential, and not DFT, 2 runs (194 to 204 atoms): 47 to 61 s each on one shared H100.", "checks of the proposed structures with the learned potential PET-MAD and D3(BJ), 2 runs (204 atoms): 91 to 438 s each on 8 vCPUs (AMD EPYC).", "r²SCAN+rVV10 relaxation in our DFT code, with the learned potential PET-MAD choosing the steps, 10 runs (182 to 204 atoms): 47 to 196 s each on 16 vCPUs (AMD EPYC, Intel Xeon).", "r²SCAN+rVV10 single point in our DFT code, with a search for lower electronic states, 13 runs (182 to 204 atoms): 63 to 217 s each on 16 vCPUs (AMD EPYC, Intel Xeon, Intel Xeon 6975P-C).", "r²SCAN+rVV10 relaxation of a molecule in our DFT code, with the learned potential PET-MAD choosing the steps, 3 runs (10 to 22 atoms): 25 to 37 s each on 8 vCPUs (AMD EPYC).", "r²SCAN+rVV10 single point of a molecule in our DFT code, with a search for lower electronic states, 3 runs (10 to 22 atoms): 25 to 52 s each on 8 vCPUs (AMD EPYC).", "r²SCAN+rVV10 search for saddles and their ends in our DFT code, with the learned potential PET-MAD choosing the steps (204 atoms): 1,642 s on 16 vCPUs (AMD EPYC).", "search for the lowest product with the learned potential PET-MAD and D3(BJ) (204 atoms): 1,062 s on 16 vCPUs (AMD EPYC).", "rev-vdW-DF2 single point of a molecule in our DFT code, with a search for lower electronic states, 2 runs (10 to 22 atoms): 20 to 30 s each on 8 vCPUs (AMD EPYC).", "RPBE single point of a molecule in our DFT code, with a search for lower electronic states, 2 runs (10 to 22 atoms): 18 to 24 s each on 8 vCPUs (AMD EPYC).", "HSE06-D3(BJ) single point of a molecule in our DFT code, with a search for lower electronic states (22 atoms): 15 s on one H200.", "ωB97M-V single point of a molecule in our DFT code, with a search for lower electronic states (22 atoms): 19 s on one H200.", "HSE06-D3(BJ) single point of a molecule in our DFT code, with a search for lower electronic states (10 atoms): 36 s on 8 vCPUs (AMD EPYC).", "ωB97M-V single point of a molecule in our DFT code, with a search for lower electronic states (10 atoms): 58 s on 8 vCPUs (AMD EPYC).", "rev-vdW-DF2 single point in our DFT code, with a search for lower electronic states (182 atoms): 95 s on 16 vCPUs (Intel Xeon).", "RPBE single point in our DFT code, with a search for lower electronic states (182 atoms): 81 s on 16 vCPUs (Intel Xeon 6975P-C).", "HSE06-D3(BJ) single point in our DFT code, with a search for lower electronic states (182 atoms): 498 s on 16 vCPUs (Intel Xeon).", "ωB97M-V single point in our DFT code, with a search for lower electronic states (182 atoms): 1,274 s on 16 vCPUs (Intel Xeon).", "rev-vdW-DF2 single points on 4 structures in our DFT code, with a search for lower electronic states (204 atoms): 610 s on 16 vCPUs (Intel Xeon).", "RPBE single points on 4 structures in our DFT code, with a search for lower electronic states (204 atoms): 121 s on 16 vCPUs (AMD EPYC).", "HSE06-D3(BJ) single points on 4 structures in our DFT code, with a search for lower electronic states (204 atoms): 2,758 s on 16 vCPUs (Intel Xeon).", "ωB97M-V single points on 4 structures in our DFT code, with a search for lower electronic states (204 atoms): 4,279 s on 16 vCPUs (AMD EPYC).", "r²SCAN+rVV10 force constants by finite differences in our DFT code, 5 runs (182 to 204 atoms): 155 to 1,308 s each on 16 vCPUs (AMD EPYC, Intel Xeon).", "r²SCAN+rVV10 force constants by finite differences in our DFT code, 2 runs (10 to 22 atoms): 84 to 278 s each on 8 vCPUs (AMD EPYC)."]}